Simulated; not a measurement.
{"series": "CHCHCCCHCHC*, on the clean faces of conductors", "what_changes": "the face", "about": "These values are gathered from the members' own records, and the series may have further members that aren't given here. A pair of members is compared in the methods that have both. The methods disagree on it if two put it in opposite orders, each by more than any stated margin, and it's otherwise too close to tell if one is within that margin. Signs are counted likewise. A percentage is null where the mean size is within the margin. Agreement between methods doesn't show that they're right.", "quantities": [{"quantity": "the energy of 7 CH4(g) → CHCHCCCHCHC* + 12 H2(g), in eV", "methods_and_checks": ["Plane-wave PAW DFT. rev-vdW-DF2 made the structures and vibrations, from starts that learned potentials proposed, and r²SCAN+rVV10, optB88-vdW and RPBE are single points on those structures. optB88-vdW is close kin to rev-vdW-DF2, so their agreement shows little, and RPBE has no dispersion, so it binds large fragments too weakly. A star marks what is adsorbed. Each fragment is alone in its cell on a clean face, where a film that grows is crowded and rough. Energies are electronic, with no zero-point energy unless they say so. Against 9 binding energies of H, O and small molecules on Ru, Rh and Ir, derived from measurements, the mean absolute error was 0.33 eV (29% of the mean size) in rev-vdW-DF2, 0.49 (43%) in r²SCAN+rVV10, 0.33 (29%) in optB88-vdW and 0.29 (25%) in RPBE. In rev-vdW-DF2, all of them were too strong. RPBE's error is mostly that of NH₃ and two alkanes, which it binds too weakly or not at all. In rev-vdW-DF2, 7 differences between them of over 0.2 eV (0.61 on average) were 25% off, and 100% had the right sign. So rev-vdW-DF2 missed our pass mark (0.2 eV and 25%, with differences under 50% off and 85% right in sign). Trends between faces are barely tested. No measured case had a halogen, a precursor or a large ligand, or was on Mo or a compound."], "members": [{"member": "Ir(100)", "rev-vdW-DF2": 5.76, "r²SCAN+rVV10": 6.35, "optB88-vdW": 6.02, "RPBE": 8.3}, {"member": "Ir(211)", "rev-vdW-DF2": 6.59, "r²SCAN+rVV10": 7.2, "optB88-vdW": 6.81, "RPBE": 9.14}], "agreement": {"margin": 0.05, "all methods but RPBE": {"on_each_member's_sign": {"agree": 2, "disagree": 0}, "on_each_pair's_order": {"agree": 1, "disagree": 0}}, "all methods": {"on_each_member's_sign": {"agree": 2, "disagree": 0}, "on_each_pair's_order": {"agree": 1, "disagree": 0}}, "r²SCAN+rVV10 against rev-vdW-DF2": {"on_each_member's_sign": {"agree": 2, "disagree": 0}, "on_each_pair's_order": {"agree": 1, "disagree": 0}, "mean_difference": 0.6, "mean_absolute_difference_as_percent_of_the_mean_size": 9.7, "mean_absolute_difference_in_changes_between_members_as_percent_of_their_mean_size": 2.4}, "optB88-vdW against rev-vdW-DF2": {"on_each_member's_sign": {"agree": 2, "disagree": 0}, "on_each_pair's_order": {"agree": 1, "disagree": 0}, "mean_difference": 0.24, "mean_absolute_difference_as_percent_of_the_mean_size": 3.9, "mean_absolute_difference_in_changes_between_members_as_percent_of_their_mean_size": 4.8}, "RPBE against rev-vdW-DF2": {"on_each_member's_sign": {"agree": 2, "disagree": 0}, "on_each_pair's_order": {"agree": 1, "disagree": 0}, "mean_difference": 2.55, "mean_absolute_difference_as_percent_of_the_mean_size": 41.2, "mean_absolute_difference_in_changes_between_members_as_percent_of_their_mean_size": 1.2}}}]}